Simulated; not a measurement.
{"formula": "FrNiTiOF5", "space_group": "Imma", "property": "Bader charges", "method": {"name": "r²SCAN+U (U = 2.4 eV on Ni and 1.4 eV on Ti), with Bader's analysis of the density", "program": "our DFT code", "known_error": "In our tests on over 100 crystals, our DFT code's and VASP's mean charges of an element differed by 0.01 e in the median, and by about 0.3 e at most, in perchlorates, where our DFT code's match a calculation with all the electrons."}, "notes": ["A Bader charge is not an oxidation state: in a salt it's usually smaller, and in an alloy it also counts how the atoms share the space.", "Our own script averages the atoms' charges, and gives any maximum of the density on a bond between two like atoms of a non-metal or metalloid to those atoms.", "The values leave out spin–orbit coupling.", "The remaining notes are on the crystal's structure and ground state.", "Nearly all the compounds of Fr from which the hull is built are copies of like elements' compounds, so a missing competing phase is likelier than usual.", "In our tests on five chlorides and bromides, the gap in r²SCAN with a U was up to 1.5 eV too narrow. We have tested no fluoride, whose gap may be several eV too narrow.", "r²SCAN+U can choose the wrong magnetic order, or give one to a crystal that really has none."], "values": {"mean_charges_e": {"Fr": 0.96, "Ni": 1.52, "Ti": 2.5, "O": -1.16, "F": -0.76}, "mean_basin_volumes_Å3": {"Fr": 39.6, "Ni": 8.7, "Ti": 6.6, "O": 15.0, "F": 13.8}}, "structure": {"cell": {"a": 7.205, "b": 7.374, "c": 10.466}, "sites": [["Fr", "4e", 0, 0.25, 0.6201], ["Ni", "4a", 0, 0, 0], ["Ti", "4c", 0.25, 0.25, 0.25], ["O", "4e", 0, 0.25, 0.2945], ["F", "4e", 0, 0.25, 0.9294], ["F", "16j", 0.2042, 0.0634, 0.1237]], "relaxed_in": "r²SCAN+U (U = 2.4 eV on Ni and 1.4 eV on Ti)", "starting_structure": "a guess, made by putting other elements into another crystal's structure, with its cell estimated from like compounds, by learned potentials and a fit to DFT's volumes"}, "ground_state": {"method": "r²SCAN+U", "program": "our DFT code", "energy_above_hull_meV_per_atom": 14, "magnetic_order": "antiferromagnetic"}, "run_times": {"this_property": ["Our DFT code, r²SCAN+U single point with Bader charges (36 atoms, 72 k-points, spin-polarised): 1.7 min on 16 vCPUs (Intel Xeon)."]}}